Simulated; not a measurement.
{"formula": "EuCd", "space_group": "Pm-3m", "property": "plasma frequency and Fermi velocity", "method": {"name": "r²SCAN", "program": "The DFT code and BoltzTraP2 26.3.1", "known_error": "In our tests on 28 metals, its plasma frequencies missed the measured ones by 13% in the median and were mostly too high, most of all in the magnets Fe and FeSn, at 1.7 and 2.6 times the measured."}, "notes": ["BoltzTraP2 interpolated the bands from 420 irreducible k-points. The sums over the Fermi surface are at 300 K, without spin–orbit coupling, averaged over magnetic domains. The plasma frequency is Drude's, unscreened. All electrons are taken to have one mean free path λ, which isn't calculated. Correlations that make electrons heavier are left out.", "These are the figures of the magnetic order that is given, and can change much with that order.", "The remaining notes are on the crystal's structure and ground state.", "r²SCAN puts Eu's filled 4f levels too high, which narrows the gap of a compound of divalent Eu or closes it, and its volume can be 5% too small.", "r²SCAN can choose the wrong magnetic order in a metal."], "caution": "The crystal's structure or ground state is in some doubt; see the notes after the results.", "values": {"plasma_frequency_eV": 3.9, "rms_fermi_velocity_1e5_m_per_s": 5.08, "resistivity_times_mean_free_path_1e-16_ohm_m2": 17.6}, "structure": {"cell": {"a": 3.907}, "sites": [["Eu", "1a", 0, 0, 0], ["Cd", "1b", 0.5, 0.5, 0.5]], "relaxed_in": "r²SCAN", "starting_structure": "a calculated one from the Materials Project"}, "ground_state": {"method": "r²SCAN", "program": "dft", "energy_above_hull_meV_per_atom": 0, "magnetic_order": "antiferromagnetic"}, "notes_on_the_results": {"notes": ["The remaining notes are on the crystal's structure and ground state.", "In its magnetic order, a distortion strains the crystal by up to 1.5%, which is averaged out in the structure that is given."]}, "run_times": {"this_property": ["r²SCAN single point with band energies, 5 runs (4 atoms, 1,764 k-points, spin-polarised): from 9 s (bands at 70 k-points) to 15 s (bands at 420 k-points) on 16 vCPUs (AMD EPYC), summing to 61 s.", "BoltzTraP2, band interpolation and Boltzmann transport, 3 runs (4 atoms, 20 bands): from 9 s (70 irreducible k-points) to 17 s (180 irreducible k-points) on 4 vCPUs (AMD EPYC), summing to 42 s.", "Together these used 19 vCPU-minutes."]}}